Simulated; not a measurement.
{"formula": "LaCuO2", "space_group": "R-3m", "property": "the electronic and static permittivities, Born charges and optical vibrations at Γ", "method": {"name": "the dielectric response, starting from the crystal as relaxed in r²SCAN+D4", "program": "our DFT code", "run_in": "r²SCAN+D4", "as_run": ["Our DFT code calculated the response to a field by perturbation theory in r²SCAN, and the vibrations at Γ from displacements in r²SCAN+D4, for the relaxed crystal."], "by_quantity": ["birefringence: r²SCAN, of the electrons alone, at long wavelengths; in size", "electronic permittivity: r²SCAN", "refractive index: r²SCAN, of the electrons alone, at long wavelengths"], "in_general": "Perturbation theory gives the electronic permittivity and, except in most magnets, the Born charges. Where it can't take the ground state's functional, another stands in. Harmonic vibrations give the ions' part. Against measurements, r²SCAN's electronic permittivity was typically 5% off (HSE06's 2%), at worst 31% high or 66% low, and the top frequency 3%. Across 120 crystals, r²SCAN's static permittivity was typically 4% off below 20, and 21% above. Our DFT code gives the electrons' response and force constants. A repeat uses VASP. Our own scripts take slopes where runs give only forces or Berry phases, impose symmetry and sum rules, find the modes, and apply Gonze and Lee's formulas."}, "notes": ["Our DFT code calculated the response to a field by perturbation theory in r²SCAN, and the vibrations at Γ from displacements in r²SCAN+D4, for the relaxed crystal."], "values": {"electronic_permittivity": "4.58 (in r²SCAN)", "static_permittivity": 12.1, "refractive_index": "2.141 (in r²SCAN)", "birefringence": "0.139 (in r²SCAN)", "lowest_optical_vibration_at_Γ_in_cm⁻¹": 115, "highest_vibration_at_Γ_without_the_longitudinal_shift_in_cm⁻¹": 656, "highest_vibration_at_Γ_with_the_longitudinal_shift_in_cm⁻¹": 705}, "structure": {"cell": {"a": 3.841, "c": 16.867}, "sites": [["La", "3a", 0, 0, 0], ["Cu", "3b", 0, 0, 0.5], ["O", "6c", 0, 0, 0.3938]], "relaxed_in": "r²SCAN+D4", "starting_structure": "a measured one from the Crystallography Open Database"}, "notes_on_the_results": {"notes": ["Electronic permittivity ε∞, with the ions held: 4.78 in the plane of a and b and 4.19 along c, with a mean of 4.58. Well below the gap and above the vibrations, the mean gives a refractive index of 2.141, and the birefringence is 0.139, with the lower index for a field along c.", "Born charges in e, as means over directions: La +4.18 (principal values +3.33, +4.60 and +4.60), Cu +0.22 (principal values −0.35, −0.35 and +1.36), O −2.20.", "Static permittivity, with the ions free and the cell held: 13.9 in the plane of a and b and 8.29 along c, with a mean of 12.1. Of the 7.47 that the ions add to the mean, 3.63 comes from the vibration at 285 cm⁻¹ (kinetic energy 86% O), 2.47 from that at 115 cm⁻¹ (68% Cu and 32% La) and 1.00 from that at 196 cm⁻¹ (42% Cu, 41% La and 17% O). The polar vibrations' mean frequency, weighted by what each adds and taken over inverse squares, is 170 cm⁻¹.", "Optical vibrations at Γ, without the longitudinal shift, in cm⁻¹: 115* (×2), 196*, 285* (×2), 305 (×2), 623*, 656. Those marked * are infrared-active. The lowest one's kinetic energy is 68% Cu and 32% La, and the highest one's 100% O. With the field that a long polar wave brings, the highest frequency in any direction is 705 cm⁻¹, and that vibration's kinetic energy is 77% O and 22% Cu."]}, "run_times": {"this_calculation": ["Our DFT code, r²SCAN+D4 finite-difference Γ-point phonons with their ground state (4 atoms, 196 k-points): 15 s on 4 vCPUs (AMD EPYC).", "Our DFT code, r²SCAN DFPT permittivity and Born charges with their ground state (4 atoms, 196 k-points, 196-point k-mesh for the density and further k-points of its own for the field's response): 12 s on 4 vCPUs (AMD EPYC).", "Together these used 1.8 vCPU-minutes."]}}